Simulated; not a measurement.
{"material": "4 layers of H-MoTe₂, stacked as AbA CaC AbA BcB", "series": ["4 layers of H-MoTe₂: the stacking changes"], "method": "Plane-wave PAW DFT in VASP, with static nuclei and a dipole correction, for a free-standing stack. It's relaxed in r²SCAN+rVV10 at 380 eV and 12×12 k-points, and again in each of rev-vdW-DF2, optB86b-vdW and LDA, on that method's own lattice. The lattice is the lone layer's. HSE06-D3(BJ) gives single points on the r²SCAN+rVV10 structures, at 350 eV and 6×6 k-points. Levels are generalised Kohn–Sham ones, on the mesh and the lines of symmetry, or for HSE06 on its mesh and at the main method's edges and valleys. Spin–orbit coupling is left out unless it's named, and starts with spin were tried in r²SCAN+rVV10. Each layer's type of structure is assumed, and it may never have been made in that form. The stacking is chosen, and keeps its threefold symmetry. It needn't be the lowest. The FFT grids are set by hand, so that compared runs share them, and VASP warns wherever one is under its accurate size.", "definitions": "A stacking's letters are its planes' sites from the bottom, with capitals for the anions and a space between layers. Two layers are parallel if the sites run the same way from the first plane of each to its second. The binding energy is against the layers alone on the same lattice, per area of one interface, and a spacing is between the facing planes of atoms. The potential's step is the electrostatic potential in the vacuum above less that below, and so is positive where the dipole points up. An electron's vacuum level is that much higher below than above. The polarisation is the dipole per area, which is ε₀ times the step. The moved electrons are those that cross the middle of a gap as the layers are put together.", "known_errors": ["Against measurements, r²SCAN+rVV10's mean absolute error, as a share of their mean, is 16% for the steps of BN's and four dichalcogenides' parallel stacks of 2 to 6 layers (chiefly Wang et al., arXiv:2108.07659, and Cao et al., arXiv:2407.20303; 14 values, mostly too low; 18% in changes between like cases, with 13 of 16 the right way; mark met); 0.3% for hexagonal layers' lattice constants, against their bulk crystals' (11 values, mostly too high; 2.2% in changes between like cases, with 53 of 53 the right way; mark met); 1.6% for the distances between layers' middles, against their bulk crystals' (13 values, mostly too high; 3.4% in changes between like cases, with 67 of 67 the right way; mark met). The marks are our own, and were set beforehand.", "r²SCAN+rVV10's steps are 10% off measured ones in bilayers and 20% in thicker stacks, for BN and dichalcogenides. It puts MoS₂'s above those of WS₂, MoSe₂ and WSe₂, where the one study of all four puts it lowest.", "The LDA has no long-range dispersion. Its binding energies in an early sample of bilayers differ from r²SCAN+rVV10's by 34% (144 cases, mostly below, and 50% at worst).", "Band edges and gaps weren't checked against measurements. These methods' gaps, HSE06's included, are usually under a free layer's quasiparticle gap."], "layers": [{"layer": "H-MoTe₂", "structure": "trigonal prismatic (H)", "r²SCAN+rVV10": {"own_lattice_constant_A": 3.536, "strain_percent": 0.0, "size_of_its_own_step_V": 0.0}}], "each_layer_against_the_one_below": ["parallel", "parallel", "parallel"], "lattice_constant_A": {"r²SCAN+rVV10": 3.536, "LDA": 3.465}, "spacings_from_the_bottom_A": {"r²SCAN+rVV10": [3.571, 3.564, 3.567], "LDA": [3.336, 3.343, 3.333]}, "potential's_step_mV": {"r²SCAN+rVV10": -53.3, "LDA": -69.3, "HSE06-D3(BJ)": -53.3}, "methods_agree_on_its_sign": "yes", "polarisation_pC_per_m": {"r²SCAN+rVV10": -0.472, "LDA": -0.614, "HSE06-D3(BJ)": -0.472}, "rise_of_the_mean_potential_at_the_atoms_from_each_layer_to_the_next_mV": {"r²SCAN+rVV10": [54.9, -50.8, -57.3], "LDA": [75.5, -65.1, -79.6], "HSE06": [57.1, -51.1, -59.3]}, "electrons_moved_up_across_each_gap_1e12_per_cm2": {"r²SCAN+rVV10": [-1.64, 1.59, 1.64]}, "gap_eV": {"r²SCAN+rVV10": 1.023, "LDA": 0.783, "HSE06": 1.355}, "valence_and_conduction_edges_against_the_vacuum_above_eV": {"r²SCAN+rVV10": [-5.06, -4.037], "LDA": [-5.074, -4.291], "HSE06": [-5.209, -3.854]}, "their_places": {"r²SCAN+rVV10": ["Γ, with 4%, 24%, 50% and 22% on the layers from the bottom", "0.60 of the way from Γ to K, with 16%, 48%, 29% and 7% on the layers from the bottom"], "HSE06": ["K, with 0%, 0%, 1% and 99% on the layers from the bottom", "0.60 of the way from Γ to K, with 16%, 47%, 30% and 7% on the layers from the bottom"]}, "r²SCAN+rVV10_structure": {"cell_A": [[3.0624, -1.7681, 0.0], [3.0624, 1.7681, 0.0], [0.0, 0.0, 38.0]], "fractional_positions": {"Te": "0.0000 0.0000 0.1698; 0.0000 0.0000 0.2645; 0.6667 0.6667 0.3585; 0.6667 0.6667 0.4531; 0.0000 0.0000 0.5469; 0.0000 0.0000 0.6416; 0.3333 0.3333 0.7355; 0.3333 0.3333 0.8301", "Mo": "0.3333 0.3333 0.2172; 0.0000 0.0000 0.4058; 0.3333 0.3333 0.5942; 0.6667 0.6667 0.7828"}}, "run_times": ["r²SCAN+rVV10 relaxation in VASP, 3 runs (3 atoms): 44 to 109 s each on 8 vCPUs (AMD EPYC, Intel Xeon).", "r²SCAN+rVV10 relaxation in VASP (12 atoms): 609 s on 16 vCPUs (AMD EPYC).", "r²SCAN+rVV10 single point and bands in VASP (12 atoms): 284 s on 32 vCPUs (AMD EPYC).", "rev-vdW-DF2 relaxation in VASP, 3 runs (3 to 12 atoms): 63 to 449 s each on 8 vCPUs (AMD EPYC).", "rev-vdW-DF2 single point and bands in VASP (12 atoms): 169 s on 16 vCPUs (AMD EPYC).", "rev-vdW-DF2 single point and bands with spin–orbit coupling in VASP (12 atoms): 869 s on 32 vCPUs (AMD EPYC).", "optB86b-vdW relaxation in VASP, 3 runs (3 to 12 atoms): 58 to 458 s each on 8 vCPUs (AMD EPYC).", "optB86b-vdW single point and bands in VASP (12 atoms): 381 s on 16 vCPUs (AMD EPYC).", "LDA relaxation in VASP, 3 runs (3 to 12 atoms): 35 to 361 s each on 8 vCPUs (AMD EPYC, Intel Xeon).", "LDA single point and bands in VASP (12 atoms): 233 s on 16 vCPUs (AMD EPYC).", "r²SCAN+rVV10 single points with spin in VASP (12 atoms): 1,018 s on 16 vCPUs (AMD EPYC).", "r²SCAN+rVV10 single points of the layers, together and alone, in VASP (12 atoms): 461 s on 16 vCPUs (AMD EPYC).", "HSE06-D3(BJ) single point in VASP (12 atoms): 822 s on 32 vCPUs (Intel Xeon)."]}